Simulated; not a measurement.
{"formula": "LiIO3", "space_group": "P6_3", "property": "the electronic and static permittivities, Born charges and optical vibrations at Γ", "method": {"name": "the dielectric response, starting from the crystal as relaxed in r²SCAN+D3", "program": "our DFT code", "run_in": "r²SCAN+D3", "as_run": ["Our DFT code calculated the response to a field and the vibrations at Γ by perturbation theory in r²SCAN+D3, for the relaxed crystal."], "by_quantity": ["birefringence: r²SCAN+D3, of the electrons alone, at long wavelengths; in size", "refractive index: r²SCAN+D3, of the electrons alone, at long wavelengths"], "in_general": "Perturbation theory gives the electronic permittivity and, except in most magnets, the Born charges. Where it can't take the ground state's functional, another stands in. Harmonic vibrations give the ions' part. Against measurements, r²SCAN's electronic permittivity was typically 5% off (HSE06's 2%), at worst 31% high or 66% low, and the top frequency 3%. Across 120 crystals, r²SCAN's static permittivity was typically 4% off below 20, and 21% above. Our DFT code gives the electrons' response and force constants. A repeat uses VASP. Our own scripts take slopes where runs give only forces or Berry phases, impose symmetry and sum rules, find the modes, and apply Gonze and Lee's formulas."}, "notes": ["Our DFT code calculated the response to a field and the vibrations at Γ by perturbation theory in r²SCAN+D3, for the relaxed crystal."], "values": {"electronic_permittivity": 3.55, "static_permittivity": 7.7, "refractive_index": 1.885, "birefringence": 0.129, "lowest_optical_vibration_at_Γ_in_cm⁻¹": 107, "highest_vibration_at_Γ_without_the_longitudinal_shift_in_cm⁻¹": 818, "highest_vibration_at_Γ_with_the_longitudinal_shift_in_cm⁻¹": 842}, "structure": {"cell": {"a": 5.438, "c": 5.063}, "sites": [["Li", "2a", 0, 0, 0], ["I", "2b", "1/3", "2/3", 0.0693], ["O", "6c", 0.0915, 0.7513, 0.2398]], "relaxed_in": "r²SCAN+D3", "starting_structure": "a measured one from the Crystallography Open Database"}, "notes_on_the_results": {"notes": ["Electronic permittivity ε∞, with the ions held: 3.71 in the plane of a and b and 3.23 along c, with a mean of 3.55. Well below the gap and above the vibrations, the mean gives a refractive index of 1.885, and the birefringence is 0.129, with the lower index for a field along c.", "Born charges in e, as means over directions: Li +1.31 (principal values +1.08, +1.43 and +1.43), I +3.59 (principal values +3.12, +3.82 and +3.82), O −1.63 (principal values −2.61, −1.36 and −0.93). For a shift and a field along c they are +1.08, +3.12 and −1.40.", "Static permittivity, with the ions free and the cell held: 8.41 in the plane of a and b and 6.39 along c, with a mean of 7.73. Of the 4.18 that the ions add to the mean, 1.21 comes from the vibration at 332 cm⁻¹ (kinetic energy 87% O), 1.12 from that at 360 cm⁻¹ (90% Li) and 0.81 from that at 363 cm⁻¹ (71% O, 17% Li and 12% I). The lowest vibration that adds 0.1 or more is at 182 cm⁻¹ (92% O), and adds 0.31. The polar vibrations' mean frequency, weighted by what each adds and taken over inverse squares, is 331 cm⁻¹. That leaves out those under 182 cm⁻¹, which together add only 0.07.", "Optical vibrations at Γ, without the longitudinal shift, run from 107 to 818 cm⁻¹, and number 27. The lowest one's kinetic energy is 70% I and 27% O, and the highest one's 93% O. With the field that a long polar wave brings, the highest frequency in any direction is 842 cm⁻¹, and that vibration's kinetic energy is 85% O and 13% I."]}, "run_times": {"this_calculation": ["Our DFT code, r²SCAN+D3 DFPT Γ-point phonons, permittivity and Born charges with their ground state (10 atoms, 5×5×5 k-mesh): 1.8 min on 16 vCPUs (Intel Xeon)."]}}